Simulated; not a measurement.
{"formula": "CaAlPO", "space_group": "Pmc2_1", "property": "band gap", "method": {"name": "HSE06, without phonons or spin–orbit coupling, but for the values that name the coupling", "program": "dft", "known_error": "In our tests on 150 semiconductors to which it gave 1 to 4 eV, HSE06 missed the measured gap by 0.3 eV on average, and was up to about 1 eV too narrow in ionic ones."}, "notes": ["HSE06's band edges were sought on its k-mesh, at points where the ground state's bands lie at or near their edges, and where its own levels pointed to a narrower gap. So a place that symmetry doesn't fix is usually taken from those bands, and is only rough.", "Coordinates of k are in the reciprocal axes of the conventional cell."], "values": {"band_gap_eV": 2.94, "gap_type": "indirect", "valence_top_at": "near k = (0.5, 0.13, 0)", "conduction_bottom_at": "Γ", "least_direct_gap_eV": 3.21, "least_direct_gap_at": "near k = (0.5, 0.16, 0)", "band_gap_with_spin_orbit_eV": 2.93}, "structure": {"cell": {"a": 3.979, "b": 6.786, "c": 5.634}, "sites": [["Ca", "2a", 0, 0.2122, 0], ["Al", "2b", 0.5, 0.3822, 0.4027], ["P", "2a", 0, 0.2164, 0.5012], ["O", "2b", 0.5, 0.3919, 0.0744]], "relaxed_in": "r²SCAN", "starting_structure": "a calculated one from the Open Quantum Materials Database"}, "ground_state": {"method": "r²SCAN", "program": "dft", "energy_above_hull_meV_per_atom": 69, "band_gap_eV": 2.45, "magnetic_order": "none"}, "notes_on_the_results": {"notes": ["The gap with spin–orbit coupling is HSE06's, less the 0.01 eV that the coupling takes from the gap in r²SCAN on this structure."]}, "run_times": {"this_property": ["HSE06 single point with band energies (8 atoms, 64 k-points, bands at 4 k-points): 12 s on 16 vCPUs (AMD EPYC).", "r²SCAN+SOC single point with band energies (8 atoms, 60 k-points, with a search for the band edges over many further k-points): 17 s on 16 vCPUs (AMD EPYC).", "Together these used 7.7 vCPU-minutes.", "Of these, the runs added for a study of the band edges with spin–orbit coupling (methods run: r²SCAN+SOC) used 4.5 vCPU-minutes.", "A calculation may also rest on runs that weren't added for it."]}}